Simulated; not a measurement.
{"material": "amorphous Ta₅₈Y₃₄Zr₈ oxide", "nominal_atomic_percent": {"O": 67.95, "Ta": 18.59, "Y": 10.9, "Zr": 2.56}, "how_its_cells_were_made": "The learned potential PET-MAD-S 1.6 cooled 6 melts of about 102 atoms (starting temperature 4300 to 4500 K) at 94 to 99 K/ps, with its pressure corrected to DFT's, to 45% of their starting temperature, and then to 300 K in a few ps. VASP, in r²SCAN+rVV10 without spin, then relaxed each glass's atoms and volume at 0 K. Springs kept the hot anions from pairing. So fast a quench leaves more disorder than a real glass has, and the composition may really crystallise or unmix.", "cell": "Number 5 of 6. One cell's values scatter about the glass's.", "atoms_in_the_cell": {"O": 70, "Ta": 19, "Y": 11, "Zr": 3}, "structure": {"method": "A learned potential's quench, last relaxed in r²SCAN+rVV10 by our DFT code.", "cubic_cell_side_angstrom": 10.99, "positions_angstrom": {"O": [[10.54, 9.91, 2.47], [9.08, 2.94, 0.19], [7.82, 6.63, 4.38], [9.1, 5.09, 2.33], [2.17, 9.06, 9.59], [7.5, 1.37, 1.81], [0.93, 3.14, 7.46], [10.3, 7.53, 3.48], [0.95, 2.14, 4.43], [0.75, 3.81, 1.65], [6.84, 8.85, 5.4], [3.84, 4.48, 8.13], [4.93, 10.77, 7.94], [8.99, 7.6, 0.92], [6.19, 6.03, 8.19], [3.62, 4.94, 5.01], [3.49, 2.5, 3.33], [6.81, 3.87, 10.21], [3.99, 7.31, 8.25], [6.75, 8.68, 9.54], [0.81, 5.48, 4.71], [9.91, 0.16, 8.2], [7.01, 7.83, 2.38], [4.68, 8.91, 0.4], [2.59, 6.29, 10.3], [0.56, 8.29, 0.51], [10.31, 8.81, 9.29], [4.21, 0.21, 4.43], [7.36, 4.47, 6.54], [2.44, 9.4, 2.21], [6.15, 6.48, 0.26], [5.45, 3.15, 1.99], [8.23, 3.11, 3.81], [5.26, 9.23, 3.46], [1.47, 6.52, 2.11], [8.17, 10.54, 3.66], [7.51, 10.25, 7.45], [8.67, 6.68, 9.46], [1.58, 0.65, 9.52], [9.87, 9.41, 5.6], [5.81, 5.59, 3.17], [3.59, 4.05, 0.33], [4.7, 0.51, 1.55], [3.91, 8.97, 5.98], [6.78, 1.0, 5.66], [1.91, 10.63, 4.53], [5.78, 3.4, 4.97], [2.2, 1.32, 1.17], [3.27, 2.11, 6.34], [1.67, 8.0, 4.28], [8.22, 2.16, 7.55], [5.55, 2.66, 7.61], [7.19, 1.11, 9.5], [3.95, 7.33, 3.81], [9.01, 6.93, 6.76], [9.09, 4.42, 8.57], [0.79, 0.59, 6.71], [1.49, 3.62, 10.12], [9.79, 0.24, 0.09], [10.14, 1.51, 2.48], [1.33, 8.54, 7.25], [5.53, 6.63, 5.82], [7.66, 9.88, 0.82], [0.85, 6.17, 7.96], [4.09, 1.6, 10.26], [3.13, 4.95, 2.52], [10.25, 2.43, 9.11], [9.75, 3.36, 5.9], [0.09, 5.68, 10.67], [9.26, 1.01, 5.62]], "Ta": [[2.25, 7.43, 8.69], [5.98, 7.44, 4.12], [0.81, 8.47, 2.33], [8.71, 6.84, 2.78], [6.29, 0.97, 7.7], [8.05, 5.85, 7.85], [1.9, 4.98, 0.75], [2.73, 1.47, 4.75], [3.9, 2.13, 1.04], [2.39, 6.11, 3.89], [6.39, 8.31, 0.4], [8.19, 10.2, 5.62], [8.91, 0.13, 1.76], [7.85, 2.82, 5.6], [10.4, 1.84, 7.2], [4.74, 4.11, 3.53], [10.13, 7.32, 10.5], [8.19, 2.83, 9.53], [3.44, 9.33, 4.29]], "Y": [[0.26, 1.94, 0.24], [6.02, 0.33, 3.25], [5.61, 8.59, 7.4], [10.85, 0.2, 4.29], [2.95, 2.39, 8.48], [7.57, 3.61, 1.6], [10.97, 7.39, 5.87], [4.81, 5.44, 9.94], [8.45, 10.17, 9.57], [10.53, 3.62, 3.65], [3.07, 10.36, 0.19]], "Zr": [[5.15, 4.73, 6.65], [0.22, 4.43, 8.81], [0.72, 10.23, 8.35]]}}, "density": {"method": "The volume that VASP's r²SCAN+rVV10 gave after the learned potential's quench.", "known_error": "It was 4% from the measured density (root mean square) in 45 oxide glasses and dense films.", "g_per_cm3": 7.27}, "thermal_conductivity": {"method": "Calculated by the harmonic theory of Allen and Feldman, in r²SCAN+rVV10 without spin, by our plane-wave PAW DFT code. That relaxed the cell's atoms again at its volume, to 0.003 eV/Å, and found its force constants by perturbation theory, at 500 eV and Γ. They were interpolated to 4×4×4 wavevectors, with the long-ranged forces of the Born charges. A mode's diffusivity sums its couplings to the others by the heat flux, and we gave that sum's delta function a Gaussian's standard deviation of 1 meV, which is four spacings of the lower half of the modes. The modes have Bose–Einstein statistics, and the structure is frozen at every temperature. Anharmonicity, the long free paths of sound waves, any electrons' heat and a film's interfaces are left out.", "known_error": "It usually reads low, and it failed its check on films. For about 55 bulk oxide glasses at room temperature, it gave a median 0.8 of the measured value, and 0.65 to 1.1 for eight in ten. About a quarter of those were measured as diffusivities, which we multiplied by our own heat capacities. For 19 oxide and nitride films the median was 0.8 too, but that range was 0.5 to 1.6, and it predicted the changes between one laboratory's films no better than assuming none. In–Zn and In–Ga–Zn oxides read 0.45 to 0.75, and no oxide of Hf or Zr could be checked. Other temperatures are nearly unchecked, and the cold values can be much lower still, as Si₃N₄'s was at 100 K.", "at_300_k_w_per_m_k": 0.796, "along_x_y_and_z_at_300_k_w_per_m_k": [0.764, 0.883, 0.74], "by_temperature_w_per_m_k": {"100 K": 0.409, "150 K": 0.557, "200 K": 0.664, "250 K": 0.74, "300 K": 0.796, "400 K": 0.866, "500 K": 0.906, "600 K": 0.93}}, "dielectric_response": {"method": "Perturbation theory in r²SCAN+rVV10 by our DFT code, on a shifted 2×2×2 mesh, with the ions' part from the harmonic modes at Γ. One soft mode can dominate that part in a cell.", "known_error": "These weren't themselves checked against measurements. In 356 oxide cells both constants were a median 2% above those of a method in VASP, whose static constant erred by about 25% against measured oxides. That one was 1.6 to 1.8 times too high for five of nine films with much La or Zr, and only 0.4 to 0.6 of the four highest measured constants, those of Nb₂O₅, SrTa₂O₆, LaLuO₃ and a bismuth borate.", "electronic_dielectric_constant": 4.35, "static_dielectric_constant": 20.3, "mean_born_charges_e": {"O": -2.41, "Ta": 5.68, "Y": 4.15, "Zr": 5.01}}, "run_times": ["r²SCAN+rVV10 relaxation, perturbation theory with a field and Allen–Feldman sums in our DFT code (103 atoms): 588 s on 16 vCPUs (AMD EPYC)."]}